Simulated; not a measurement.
{"reaction": "[Bi(H₂O)₈]³⁺ + C₃H₄N₂ ⇌ [Bi(C₃H₄N₂)(H₂O)₇]³⁺ + H₂O", "what": "Binding of C₃H₄N₂, to give Bi(III) with 1 × pyrazole, at a net charge of +3", "ligand": {"name": "pyrazole", "as_a_neutral_molecule": "C₃H₄N₂", "SMILES_without_its_movable_protons,_and_with_its_donors_numbered": "c1cc[n-:1][n:2]1"}, "about": "An equilibrium in water at 25 °C and infinite dilution, of the sort that decides what wet etches, cleans and polishes dissolve and keep in solution. A complex here has one central atom, and is given in its lowest form found, with whatever number of bound waters that has. Ions and ligands are crossed to fill series, so many of these species would really precipitate, polymerise or react further, or form too slowly to be seen, and none of that is considered.", "series": ["Binding of C₃H₄N₂, to give M(III) with 1 × pyrazole, at a net charge of +3", "Binding of L, with a charge of 0, to give Bi(III) with 1 × L, at a net charge of +3", "Binding of C₃H₄N₂, to give Bi(III) with n × pyrazole, at a net charge of +3"], "method": {"solvent": "There are two models of the water, both inside a continuum. The fuller one gives each solute 12 explicit outer waters, beyond any that are bound to its centre. The other has no outer waters. The continuum has no hydrogen bonds, and hydrates small or highly charged ions too weakly, so without outer waters a reaction that neutralises charge is often too favourable by many powers of ten.", "structures": "The learned potential OrbMol-v2, with a cheap continuum and corrections from DFT, searched the number of bound waters, the donors, the protons' places, the shape and the conformation. The lowest forms were then relaxed in B3LYP-D4 by PySCF, in C-PCM water with SMD's radii, with def2-SVP on H to F, def2-TZVP on heavier atoms (less the main groups' f functions), and diffuse functions on N, chalcogens and halogens. They were ranked by their free energy in ωB97M-V, the main method, less 8 kJ/mol for each bound water, which is our estimate of its gain from outer waters. The lowest was given outer waters, as were any close second and any likely form with one or two more bound waters, which may last only among outer ones. The lowest of those was then taken, by that method and the potential's vibrations, or by DFT's own where those were in doubt. It's used in every method. The model with no outer waters uses the form from which that cluster was begun, which needn't be its own lowest. Except under its clusters, a species is described below as it is with no outer waters.", "outer_waters": "The learned potential searched about 250 arrangements of the outer waters on that form, and B3LYP-D4 relaxed the whole of the likeliest cluster in which the solute keeps its protons and ligands. Its vibrations are from one-sided differences of DFT's forces, less the potential's estimate of their anharmonic error. A solute X has the chemical potential of X(H₂O)₁₂, less that of (H₂O)₁₂ at a twelfth of the liquid's concentration. One minimum so stands for the liquid's many arrangements. Bound waters may come off as it relaxes, which leaves more than 12 outer ones, and those further ones are subtracted at water's own chemical potential. The solute's conformation isn't searched again among the waters, so it may keep an inner hydrogen bond that they would really open. A free ligand, or an ion with only water's ligands, usually has the mean of two or three independent searches. Any CCSD(T) value with outer waters is ωB97M-V's, plus what CCSD(T) changes in the reaction without them, in which each proton is for this counted as H₃O⁺ less H₂O. There is none if a species has another form among the waters.", "free_energies": "All methods share the terms for nuclear motion: a rigid rotor with B3LYP-D4's unscaled harmonic vibrations, from differences of its forces, with Grimme's free-rotor entropy for modes under about 100 cm⁻¹. Small imaginary wavenumbers, which waters' nearly free turns often give, count as real. The terms include the spin's multiplicity and the symmetry number, which for a complex and its clusters is that of its donors on the nearest ideal polyhedron, halved if it's chiral and its ligand isn't. A linear complex has the whole molecule's, if that is larger. Other forms, conformers and orbital degeneracy aren't counted. Solutes are at 1 mol/L, and water is the pure liquid.", "energies": "Final energies are single points by PySCF, in the def2-TZVPD basis with density fitting, in SMD's continuum of water at 25 °C, with SMD18's radii for Br and I and at least 2 Å for each metal. Elements past Kr have def2's scalar-relativistic core potentials, and there is no other relativity, no spin–orbit coupling and no counterpoise correction. The second continuum is C-PCM, with 1.2 times the van der Waals radii (1.32 Å for H, and at least 2.4 Å for metals) and no surface tensions. The values in a vacuum are on the same structures. There most ions with two or more negative charges don't bind their last electrons, which only the basis holds in.", "water": "With outer waters, a water molecule's chemical potential is the step from (H₂O)₁₂ to (H₂O)₁₃, by the means of about 16 searches of each. Without them, it's that of one molecule in the continuum, at 55.34 mol/L.", "properties": "Charges, spins and Wiberg's bond orders are of ωB97M-V's orbitals in SMD, in intrinsic atomic orbitals that are built on the free atoms' Hartree–Fock orbitals. The frontier levels are that calculation's too, where the lowest empty one is often a diffuse state, and the dipole is about the centre of mass.", "tests": "Of 464 species that were searched again with twice the starts, 13 came out over 14 kJ/mol lower with outer waters, which is 2.5 powers of ten in a constant, and 13 as much higher. The largest fall was 25 kJ/mol. Of 925 searches of outer waters on ions that had several, 1 ended over 25 kJ/mol above their middle one, or the lower of two. Such a stray is left out, but wouldn't be noticed in a complex with a ligand, which nearly always has only one. In 189 reactions with no outer waters, ωB97M-V/def2-QZVPPD was 2.9 kJ/mol from the main method on average (4.2% of their free energies' mean size). In 189 reactions with no outer waters, ωB97M-V by Psi4 was 0.9 kJ/mol from the main method on average (1.3% of their free energies' mean size).", "runs": "The runs below include those on rival forms, whose warnings needn't apply to the forms that are used."}, "results": [{"model": "with 12 outer waters", "equation": "[Bi(H₂O)₈]³⁺ + C₃H₄N₂ ⇌ [Bi(C₃H₄N₂)(H₂O)₇]³⁺ + H₂O", "known_error": "Against 553 binding constants that were measured, or follow from measured constants, ωB97M-V's values with 12 outer waters were 2.5 powers of ten off on average (50% of their mean size), with a mean error of +1.8. The other methods' average misses were: PBE0-D3(BJ) 3.3, r²SCAN-D4 2.9, CCSD(T) 2.5 (on 131). Between like-charged cases that differ only in the ion or the ligand, the 2741 changes were off by 67% of their measured mean size, and 92% of the 1754 of a power of ten or more had the right sign. Within one oxidation state, the 2708 changes were off by 67% of their measured mean size, and 92% of the 1736 of a power of ten or more had the right sign. The check of ωB97M-V, whose marks were 2 powers of ten, 50% and 85%, was missed. For the 270 with a ligand that we class, like this one, as binding by one donor, the mean error was +0.3, with a standard deviation of 1.9. For the 3 with this ion, the mean error was +3.4. Too few have this case's charges or this ligand to give an error for those.", "scatter": "Independent searches of one solute's outer waters scatter by about 6 kJ/mol, which here is a standard deviation of about 1.4 in the value.", "log₁₀ K of binding": {"ωB97M-V": 3.4, "PBE0-D3(BJ)": 2.6, "r²SCAN-D4": 2.0}, "agreement": "The 3 methods agree in sign, and span 1.4, or 41% of ωB97M-V's value. They share the structures and the model of the water, whose errors aren't in that spread."}, {"model": "with no outer waters", "equation": "[Bi(H₂O)₈]³⁺ + C₃H₄N₂ ⇌ [Bi(C₃H₄N₂)(H₂O)₇]³⁺ + H₂O", "known_error": "Against 553 binding constants that were measured, or follow from measured constants, ωB97M-V's values with no outer waters were 9.3 powers of ten off on average (185% of their mean size), with a mean error of +9.3. The other methods' average misses were: PBE0-D3(BJ) 10.0, r²SCAN-D4 10.1, LC-ωPBE-D3(BJ) 10.4, CCSD(T) 9.1 (on 188). Between like-charged cases that differ only in the ion or the ligand, the 2741 changes were off by 121% of their measured mean size, and 93% of the 1754 of a power of ten or more had the right sign. Within one oxidation state, the 2708 changes were off by 120% of their measured mean size, and 93% of the 1736 of a power of ten or more had the right sign. The check of ωB97M-V, whose marks were 2 powers of ten, 50% and 85%, was missed. For the 270 with a ligand that we class, like this one, as binding by one donor, the mean error was +6.9, with a standard deviation of 5.1. For the 3 with this ion, the mean error was +9.9. Too few have this case's charges or this ligand to give an error for those.", "log₁₀ K of binding": {"ωB97M-V": 0.8, "PBE0-D3(BJ)": 1.6, "r²SCAN-D4": 0.7, "LC-ωPBE-D3(BJ)": 1.8}, "agreement": "The 4 methods agree in sign, and span 1.1. They share the structures and the model of the water, whose errors aren't in that spread.", "in_another_continuum": {"ωB97M-V in C-PCM": 2.7}}], "free_energy's_parts_kJ_per_mol": {"ωB97M-V energy in a vacuum": -133.9, "ωB97M-V SMD solvation": 112.2, "B3LYP-D4 nuclear motion, with spin and symmetry": 16.8, "total with no outer waters": -4.8, "ωB97M-V change to the model with outer waters": -14.4, "total with 12 outer waters": -19.3}, "species": [{"species": "[Bi(H₂O)₈]³⁺", "spin": "singlet", "coordination_number": 8, "shape": "square antiprismatic", "bonds_to_the_centre": [{"donor": "H₂O", "B3LYP-D4_lengths_Å": [2.504, 2.509, 2.511, 2.514, 2.514, 2.516, 2.525, 2.53], "ωB97M-V_bond_orders": [0.24, 0.24, 0.23, 0.23, 0.23, 0.23, 0.23, 0.23]}], "ωB97M-V_charges_e": {"Bi": 1.86, "H₂O, on average": 0.14}, "most_positive_proton": {"on": "O", "ωB97M-V_charge_e": 0.435, "B3LYP-D4_bond_length_Å": 0.972}, "ωB97M-V_levels_eV": {"highest filled": -11.112, "lowest empty": 0.342}, "ωB97M-V_dipole_D": 4.78, "ωB97M-V_SMD_solvation_energy_kJ_per_mol": -1848.2, "B3LYP-D4_zero_point_energy_kJ_per_mol": 506.8, "B3LYP-D4_symmetric_stretch_of_the_bonds_to_the_centre_cm⁻¹": 307, "symmetry_number": 8, "searched": {"relaxations by the learned potential": 264, "constitutions ranked by DFT": 14, "forms that DFT began to relax": 6}, "other_forms": [{"form": "[Bi(H₂O)₉]³⁺", "spin": "singlet", "shape": "tricapped trigonal prismatic", "donors": {"H₂O": 9}, "free_energy_above_it_with_no_outer_waters_kJ_per_mol": {"ωB97M-V": 1.1, "PBE0-D3(BJ)": 6.5, "r²SCAN-D4": 0.2, "LC-ωPBE-D3(BJ)": 7.2}}, {"form": "[Bi(H₂O)₇]³⁺", "spin": "singlet", "shape": "capped trigonal prismatic", "donors": {"H₂O": 7}, "free_energy_above_it_with_no_outer_waters_kJ_per_mol": {"ωB97M-V": 16.7, "PBE0-D3(BJ)": 12.4, "r²SCAN-D4": 18.5, "LC-ωPBE-D3(BJ)": 12.3}}], "forms_compared_with_outer_waters": {"about": "Each is from its own search, and as DFT left it. Their free energies are by ωB97M-V and the learned potential's vibrations, and are unsure by about 10 kJ/mol. ", "forms": [{"form": "[Bi(H₂O)₈]³⁺", "spin": "singlet", "shape": "square antiprismatic", "donors": {"H₂O": 8}, "free_energy_kJ_per_mol": 0}, {"form": "[Bi(H₂O)₈]³⁺", "spin": "singlet", "shape": "dodecahedral", "donors": {"H₂O": 8}, "free_energy_kJ_per_mol": 7}]}, "its_clusters_with_outer_waters": [{"hydrogen_bonds_given_to_the_outer_waters": 15, "hydrogen_bonds_taken_from_them": 6, "ωB97M-V_charge_on_them_e": 0.73, "B3LYP-D4_bonds_to_the_centre_Å": {"H₂O": [2.469, 2.471, 2.498, 2.564, 2.564, 2.583, 2.588, 2.599]}, "ωB97M-V_chemical_potential_less_that_with_no_outer_waters_kJ_per_mol": -25.7}, {"hydrogen_bonds_given_to_the_outer_waters": 16, "hydrogen_bonds_taken_from_them": 6, "ωB97M-V_charge_on_them_e": 0.73, "B3LYP-D4_bonds_to_the_centre_Å": {"H₂O": [2.464, 2.497, 2.508, 2.54, 2.566, 2.571, 2.582, 2.61]}, "ωB97M-V_chemical_potential_less_that_with_no_outer_waters_kJ_per_mol": -30.3}]}, {"species": "C₃H₄N₂", "spin": "singlet", "the_ligands'_movable_protons_are_on": {"ring N": 1}, "most_positive_proton": {"on": "N", "ωB97M-V_charge_e": 0.366, "B3LYP-D4_bond_length_Å": 1.018}, "ωB97M-V_most_negative_donor's_charge_e": -0.34, "ωB97M-V_levels_eV": {"highest filled": -9.419, "lowest empty": 1.356}, "ωB97M-V_dipole_D": 3.29, "ωB97M-V_SMD_solvation_energy_kJ_per_mol": -28.4, "B3LYP-D4_zero_point_energy_kJ_per_mol": 186.8, "symmetry_number": 1, "searched": {"relaxations by the learned potential": 132, "constitutions ranked by DFT": 1, "forms that DFT began to relax": 1}, "its_clusters_with_outer_waters": [{"hydrogen_bonds_given_to_the_outer_waters": 1, "hydrogen_bonds_taken_from_them": 2, "ωB97M-V_charge_on_them_e": -0.06, "ωB97M-V_chemical_potential_less_that_with_no_outer_waters_kJ_per_mol": 16.0}, {"hydrogen_bonds_given_to_the_outer_waters": 1, "hydrogen_bonds_taken_from_them": 2, "ωB97M-V_charge_on_them_e": -0.07, "ωB97M-V_chemical_potential_less_that_with_no_outer_waters_kJ_per_mol": 16.1}, {"hydrogen_bonds_given_to_the_outer_waters": 1, "hydrogen_bonds_taken_from_them": 2, "ωB97M-V_charge_on_them_e": -0.06, "ωB97M-V_chemical_potential_less_that_with_no_outer_waters_kJ_per_mol": 13.5}]}, {"species": "[Bi(C₃H₄N₂)(H₂O)₇]³⁺", "spin": "singlet", "coordination_number": 8, "shape": "dodecahedral", "bonds_to_the_centre": [{"donor": "ring N of C₃H₄N₂", "B3LYP-D4_lengths_Å": [2.428], "ωB97M-V_bond_orders": [0.39]}, {"donor": "H₂O", "B3LYP-D4_lengths_Å": [2.49, 2.514, 2.522, 2.541, 2.543, 2.616, 2.623], "ωB97M-V_bond_orders": [0.26, 0.24, 0.23, 0.22, 0.22, 0.18, 0.17]}], "ωB97M-V_charges_e": {"Bi": 1.81, "C₃H₄N₂": 0.24, "H₂O, on average": 0.14}, "the_ligands'_movable_protons_are_on": {"ring N": 1}, "most_positive_proton": {"on": "O", "ωB97M-V_charge_e": 0.437, "B3LYP-D4_bond_length_Å": 0.972}, "ωB97M-V_levels_eV": {"highest filled": -10.081, "lowest empty": 0.332}, "ωB97M-V_dipole_D": 8.19, "ωB97M-V_SMD_solvation_energy_kJ_per_mol": -1733.5, "B3LYP-D4_zero_point_energy_kJ_per_mol": 635.5, "symmetry_number": 1, "searched": {"relaxations by the learned potential": 528, "constitutions ranked by DFT": 37, "forms that DFT began to relax": 12}, "other_forms": [{"form": "[Bi(C₃H₄N₂)(H₂O)₈]³⁺", "spin": "singlet", "shape": "capped square antiprismatic", "donors": {"ring N of C₃H₄N₂": 1, "H₂O": 8}, "the_ligands'_movable_protons_are_on": {"ring N": 1}, "free_energy_above_it_with_no_outer_waters_kJ_per_mol": {"ωB97M-V": 9.8, "PBE0-D3(BJ)": 15.0, "r²SCAN-D4": 9.4, "LC-ωPBE-D3(BJ)": 16.0}}, {"form": "[Bi(C₃H₄N₂)(H₂O)₆]³⁺", "spin": "singlet", "shape": "pentagonal bipyramidal", "donors": {"ring N of C₃H₄N₂": 1, "H₂O": 6}, "the_ligands'_movable_protons_are_on": {"ring N": 1}, "free_energy_above_it_with_no_outer_waters_kJ_per_mol": {"ωB97M-V": 11.0, "PBE0-D3(BJ)": 10.1, "r²SCAN-D4": 14.3, "LC-ωPBE-D3(BJ)": 7.3}}], "B3LYP-D4_harmonic_wavenumbers_cm⁻¹": "41i 10i 26 35 48 52 64 68 72 93 95 103 107 120 126 132 138 147 165 167 174 179 192 201 205 221 230 236 238 250 291 354 368 427 435 438 445 448 458 479 535 554 570 592 594 610 644 708 785 899 921 940 955 1053 1065 1139 1201 1290 1396 1439 1522 1558 1563 1564 1565 1576 1577 1579 1583 3263 3271 3282 3518 3728 3728 3733 3735 3739 3745 3746 3806 3808 3811 3815 3817 3826 3826", "B3LYP-D4_atoms_Å": "Bi 0.000 0.000 0.000; C 1.790 -4.098 -0.846; C 0.495 -4.571 -0.650; C -0.274 -3.424 -0.395; N 0.505 -2.334 -0.438; N 1.750 -2.760 -0.709; H 2.724 -4.610 -1.072; H 0.157 -5.603 -0.687; H -1.337 -3.330 -0.183; O -1.621 1.948 -0.678; O 0.659 2.091 1.426; O -2.007 -0.862 -1.260; O 0.547 0.463 -2.409; O 1.040 -0.845 2.161; O 2.520 -0.039 -0.327; O -1.799 -0.484 1.652; H 2.508 -2.076 -0.772; H -1.175 2.615 -1.226; H -1.953 2.436 0.093; H 1.620 2.190 1.528; H 0.364 2.907 0.989; H -2.512 -0.078 -1.540; H -1.786 -1.336 -2.079; H 1.225 -0.135 -2.767; H -0.229 0.346 -2.983; H 1.864 -1.346 2.034; H 1.275 -0.113 2.757; H 3.000 0.173 0.491; H 2.839 0.594 -0.993; H -1.464 -1.000 2.405; H -2.521 -1.013 1.270", "forms_compared_with_outer_waters": {"about": "Each is from its own search, and as DFT left it. Their free energies are by ωB97M-V and the learned potential's vibrations, and are unsure by about 10 kJ/mol. ", "forms": [{"form": "[Bi(C₃H₄N₂)(H₂O)₇]³⁺", "spin": "singlet", "shape": "square antiprismatic", "donors": {"ring N of C₃H₄N₂": 1, "H₂O": 7}, "the_ligands'_movable_protons_are_on": {"ring N": 1}, "free_energy_kJ_per_mol": 0}, {"form": "[Bi(C₃H₄N₂)(H₂O)₈]³⁺", "spin": "singlet", "shape": "tricapped trigonal prismatic", "donors": {"ring N of C₃H₄N₂": 1, "H₂O": 8}, "the_ligands'_movable_protons_are_on": {"ring N": 1}, "free_energy_kJ_per_mol": 27}]}, "its_clusters_with_outer_waters": [{"hydrogen_bonds_given_to_the_outer_waters": 14, "hydrogen_bonds_taken_from_them": 4, "ωB97M-V_charge_on_them_e": 0.73, "B3LYP-D4_bonds_to_the_centre_Å": {"ring N of C₃H₄N₂": [2.47], "H₂O": [2.447, 2.471, 2.54, 2.546, 2.606, 2.62, 2.672]}, "ωB97M-V_chemical_potential_less_that_with_no_outer_waters_kJ_per_mol": -36.3}], "the_first_cluster's_B3LYP-D4_atoms_Å": "Bi 0.000 0.000 0.000; C 1.127 -4.357 0.771; C -0.125 -4.660 0.242; C -0.629 -3.431 -0.220; N 0.259 -2.456 0.013; N 1.309 -3.033 0.616; H 1.893 -4.978 1.230; H -0.603 -5.635 0.193; H -1.582 -3.204 -0.693; O -1.628 1.967 -0.518; O 0.908 2.161 1.282; O -1.043 -0.827 -2.082; O 1.133 1.299 -1.974; O 0.268 -0.606 2.458; O 2.477 -0.543 0.157; O -2.206 -0.607 0.869; H 2.121 -2.453 0.840; H -1.055 2.738 -0.722; H -2.103 2.202 0.326; H 1.852 2.004 1.525; H 0.884 2.898 0.630; H -1.989 -1.073 -1.901; H -1.081 -0.113 -2.761; H 1.944 0.817 -2.258; H 0.527 1.315 -2.750; H 1.194 -0.727 2.796; H -0.104 0.164 2.952; H 2.928 0.143 0.705; H 2.885 -0.501 -0.738; H -2.161 -1.363 1.506; H -2.814 -0.874 0.130; O 2.768 -0.890 3.464; H 2.812 -0.984 4.428; H 3.284 -1.649 3.088; O -2.900 2.575 1.784; H -2.237 2.280 2.453; H -3.659 1.983 1.900; O -3.898 1.506 -2.054; H -3.052 1.729 -1.598; H -3.720 1.645 -2.996; O -0.865 1.252 -3.862; H -0.741 1.095 -4.811; H -1.509 1.975 -3.797; O -1.703 -2.476 2.817; H -0.864 -1.961 2.813; H -1.469 -3.340 2.443; O 3.383 1.270 1.969; H 3.297 0.585 2.677; H 4.263 1.666 2.056; O 3.355 -0.256 -2.436; H 4.225 0.124 -2.637; H 3.257 -1.011 -3.038; O -0.772 1.771 3.334; H -0.120 2.118 2.674; H -0.562 2.198 4.177; O 0.506 3.728 -0.914; H 0.757 4.590 -1.277; H 0.947 3.041 -1.463; O -3.603 -1.124 -1.351; H -4.305 -1.787 -1.554; H -3.906 -0.238 -1.666; O -5.538 -2.990 -1.902; H -5.230 -3.690 -2.500; H -5.837 -3.463 -1.109; O 4.229 -2.895 2.341; H 4.458 -2.667 1.426; H 3.781 -3.754 2.274"}], "run_times": ["a search by a learned potential (OrbMol-v2, with a cheap continuum), with single points by B3LYP-D4 in C-PCM water in PySCF, 4 runs (3 to 34 atoms): 18 to 881 s each on 8 vCPUs (AMD EPYC).", "relaxation of the likeliest forms by B3LYP-D4 in C-PCM water, in PySCF (28 atoms): 1,050 s on 8 vCPUs (AMD EPYC).", "a search by a learned potential (OrbMol-v2, with a cheap continuum), with single points and forces by B3LYP-D4 in C-PCM water in PySCF, 3 runs (28 to 34 atoms): 463 to 1,507 s each on 8 vCPUs (AMD EPYC).", "relaxation of the likeliest forms by B3LYP-D4 in C-PCM water, in PySCF, 2 runs (3 to 9 atoms): 17 to 26 s each on 4 vCPUs (AMD EPYC).", "vibrations by B3LYP-D4 in C-PCM water, in PySCF, 2 runs (3 to 9 atoms): 5 to 80 s each on 4 vCPUs (AMD EPYC, Intel Xeon).", "def2-TZVPD single points in PySCF, in four functionals in SMD water, and in ωB97M-V also in C-PCM and a vacuum, 7 runs (3 to 28 atoms): 11 to 887 s each on 4 vCPUs (AMD EPYC, Intel Xeon).", "vibrations by B3LYP-D4 in C-PCM water, in PySCF, 5 runs (22 to 31 atoms): 353 to 1,305 s each on 16 vCPUs (AMD EPYC, Intel Xeon).", "a search of outer waters by a learned potential (OrbMol-v2, with a cheap continuum), 9 runs (45 to 70 atoms): 779 to 2,023 s each on 32 vCPUs (AMD EPYC, Intel Xeon).", "relaxation with outer waters by B3LYP-D4 in C-PCM water, in PySCF, 7 runs (45 to 64 atoms): 387 to 1,197 s each on 16 vCPUs (AMD EPYC, Intel Xeon).", "def2-TZVPD single points in PySCF, in three functionals in SMD water, 6 runs (61 to 70 atoms): 803 to 1,993 s each on 32 vCPUs (AMD EPYC, Intel Xeon).", "vibrations with outer waters by B3LYP-D4 in C-PCM water, in PySCF, 13 runs (45 to 67 atoms): 1,292 to 4,077 s each on 32 vCPUs (AMD EPYC, Intel Xeon).", "def2-TZVPD single points in PySCF, in three functionals in SMD water, 3 runs (45 atoms): 629 to 768 s each on 16 vCPUs (AMD EPYC).", "relaxation of the likeliest forms by B3LYP-D4 in C-PCM water, in PySCF, 2 runs (34 atoms): 998 to 1,241 s each on 16 vCPUs (Intel Xeon).", "def2-TZVPD single points in PySCF, in four functionals in SMD water, and in ωB97M-V also in C-PCM and a vacuum, 5 runs (28 to 34 atoms): 651 to 1,216 s each on 8 vCPUs (AMD EPYC, Intel Xeon).", "vibrations by B3LYP-D4 in C-PCM water, in PySCF (34 atoms): 1,126 s on 32 vCPUs (AMD EPYC).", "relaxation with outer waters by B3LYP-D4 in C-PCM water, in PySCF, 2 runs (67 to 70 atoms): 1,131 to 1,801 s each on 32 vCPUs (AMD EPYC)."]}